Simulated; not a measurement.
{"formula": "Sc5HfPd4", "space_group": "P4/mmm", "property": "electric field gradients and quadrupole couplings", "method": {"name": "r²SCAN", "program": "dft", "known_error": "In our tests on 74 crystals, 83 quadrupole couplings of various elements lay typically 10% from the measured ones, and within 25% four times in five, though small ones can be far off."}, "notes": ["Spin–orbit coupling is left out, which can move the gradients at and beside Hf. In our tests it moved some heavy elements' by next to nothing, and Bi's in Bi₂Se₃ by over half."], "caution": "Some of these results are doubtful; see the notes after them.", "values": {"sites": null}, "structure": {"cell": {"a": 3.28, "c": 17.578}, "sites": [["Sc", "1a", 0, 0, 0], ["Sc", "2g", 0, 0, 0.1889], ["Sc", "2g", 0, 0, 0.3764], ["Hf", "1d", 0.5, 0.5, 0.5], ["Pd", "2h", 0.5, 0.5, 0.0949], ["Pd", "2h", 0.5, 0.5, 0.2808]], "relaxed_in": "r²SCAN", "starting_structure": "a calculated one from the Alexandria database"}, "ground_state": {"method": "r²SCAN", "program": "dft", "energy_above_hull_meV_per_atom": 38, "magnetic_order": "none"}, "notes_on_the_results": {"notes": ["The gradients are for atoms at rest. Vzz is the tensor's principal value of largest size, in 10²¹ V/m², and η its asymmetry. C_Q is the size of eQVzz/h, for ⁴⁵Sc, which has spin 7/2 and Q = −220 mb (Stone, IAEA, INDC(NDS)-0833, 2021). A site's number counts its element's sites in the structure's order. None is given as a value, since a gradient at Sc didn't settle.", "The gradient at Sc1 didn't settle, since its Vzz of about −0.20 changes by 0.05 on a coarser mesh of k-points.", "At Sc2, Vzz = +0.33 along c and η = 0, so ⁴⁵Sc has C_Q = 1.77 MHz and its highest NQR line at 0.379 MHz.", "At Sc3, Vzz = −0.49 along c and η = 0, so ⁴⁵Sc has C_Q = 2.63 MHz and its highest NQR line at 0.563 MHz.", "Vzz at other sites: Hf +14.3, Pd1 −0.85, Pd2 −1.27.", "At another element's site that isn't called unsure, a coarser mesh of k-points may change the gradient by up to a quarter, or by 0.04 × 10²¹ V/m² where it is small."]}, "run_times": {"this_property": ["r²SCAN single point with electric field gradients, 2 runs (10 atoms): 14 s (1,024 k-points) and 18 s (2,028 k-points) on 16 vCPUs (AMD EPYC)."]}}